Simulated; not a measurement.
{"subject": "A step of wet etching: the Si–N bond of SiF₃–NHSiH₃, attacked in water by H₃PO₄, with no further water molecules", "context": "The cluster is a free molecule that stands for one site of silicon nitride, with no lattice to hold it. The etchant is met in hot phosphoric acid. Clusters and etchants are crossed systematically, so this needn't be a workable etch, and one step's rate isn't a film's etch rate.", "cluster_smiles": "F[Si:1](F)(F)[NH:2][SiH3]", "etchant_smiles": "[OH:3]P(O)(O)=O", "numbered_atoms": "1 is the centre, 2 leaves it, and 3 or an atom like it attacks. Protons on N, O, S and halogens are free to move, so the names are of the starting forms.", "total_charge": 0, "method": {"search": "A learned potential (OrbMol-v2), with a correction for the solvent that we fitted to DFT, searched at random for the complexes, intermediates and saddles, with protons passing directly or by way of the other molecules. It kept only paths on which the named etchant breaks the named bond, though a water may bind the centre too, and which leave the cluster's other bonds whole. So an attack by another of the molecules, on another bond or on a capping group may be faster. Most of that search ran on a quicker network that we taught to copy the potential, which then refined the lowest. All structures are closed shells, so no path by way of radicals, or of the solid's own electrons and holes, was searched.", "structures_and_vibrations": "B3LYP-D4 in PySCF, in a C-PCM continuum of water with SMD's radii (but at least 2 Å for metals), then converged the lowest candidates, followed each saddle downhill to both its ends by relaxations in short steps, and gave the vibrations, by differences of its forces. Its basis is def2-SVP on H to F, and def2-TZVP on heavier atoms without the main groups' f functions, with diffuse functions on N, chalcogens and halogens. Every structure, vibration and energy here is from DFT or beyond. ", "energies": "Final energies are single points by PySCF, in the def2-TZVPD basis with density fitting, in SMD's continuum of water at 25 °C, with SMD18's radii for Br and I and at least 2 Å for each metal. Elements past Kr have def2's scalar-relativistic core potentials, and there is no other relativity, no spin–orbit coupling and no counterpoise correction. The second continuum is C-PCM, with 1.2 times the van der Waals radii (1.32 Å for H, and at least 2.4 Å for metals) and no surface tensions. The values in a vacuum are on the same structures. There most ions with two or more negative charges don't bind their last electrons, which only the basis holds in. CCSD(T) is a composite estimate of its basis limit in a vacuum, with ωB97M-V's solvation energy added: Hartree–Fock in quadruple zeta, MP2's correlation extrapolated from triple and quadruple zeta (both by PySCF), and Psi4's DLPNO-CCSD(T) less its local MP2 in triple zeta, with its normal cut-offs, but for a tight one on pairs and looser ones on triples. The bases are jun-cc-pV(n+d)Z for H, B to F and Al to Cl, cc-pwCVnZ for the d block, and aug-cc-pwCVnZ less its highest diffuse shell for the heavier p block, with core potentials from Cu on. The d block's outer cores and the heavier p block's d shells are correlated, and other cores are frozen. On 14 small reactions of ours, the local approximation was 0.014 eV (0.6% of their mean size) from canonical CCSD(T) on average, and at most 0.04 eV (3%), and bound every complex a little too weakly.", "charges_and_bond_orders": "Charges, Wiberg's bond orders (both in intrinsic atomic orbitals) and frontier levels are ωB97M-V's in SMD. Atoms are numbered by their lines in that point's own structure, and angles are in degrees.", "free_energies": "A free energy adds to each method's energy the zero-point and thermal terms of a rigid rotor and harmonic oscillator, with Grimme's free-rotor entropy for soft modes, at 1 mol/L. Each state is the lowest arrangement that was found for it, with no symmetry number or entropy of conformers, so values are for one bond. Changes of conformer and of hydrogen bonds, the moves of protons away from an intermediate's centre or within the reactants' and products' complexes, and a metal's uptake of water are all taken to be fast.", "barriers_and_rates": "The barrier is the largest rise in free energy along the path, from the separate reactants, their complex, or any intermediate that is reached before that rise's top. B3LYP-D4, with estimated thermal terms, judges which minima off the path are so reached. But where such a minimum seemed deep enough to raise the barrier, and its way in lay within about 30 kJ/mol of that top, ωB97M-V at 25 °C settles it for all methods. Every method's barrier is along the path that is lowest by ωB97M-V, which needn't be its own lowest. Rates are Eyring's, with no tunnelling or recrossing. The continuum is that of pure water at 25 °C at every temperature, which is a rough stand-in for a hot or concentrated bath, and its own entropy is counted in the energy. Bringing molecules together costs a gas's entropy here, so a barrier from the separate reactants probably grows too fast with temperature, by roughly 15 kJ/mol in 100 K, and these rates give no reliable activation energy."}, "known_errors": "These calculations missed their check against measurements, in every method. On 31 measured rates of molecules in water, ωB97M-V's barriers are 13 kJ/mol (17%) off on average, which is over a hundredfold in rate. It orders 49 of 53 clearly different pairs of molecules' rates rightly, but its differences are about as far off as the measured ones are large. Against 19 etch rates of Si, Ge and their compounds, each taken as one site's barrier, it's 27 kJ/mol (30%) off, and orders only 16 of 21 clear pairs rightly, so it doesn't predict selectivities. Its 22 activation energies are 30 kJ/mol (51%) too low on average. No molecule tested an oxidation, fluoride's attack on Si, or any bond of Si or Ge but Si–O, and nothing tested HfO₂, ZrO₂, a low-k film or any III–V compound but AlN. For Si–N bonds, ωB97M-V's barriers are 38 kJ/mol (40%) too low on average against six etch rates of silicon nitride, and they wrongly make it faster than silica in dilute HF. In our own tests, three new searches in place of the one, with an earlier and less thorough way of following them up, moved 102 barriers by 4 kJ/mol (6%) on average, 13 of them by over 10, and by at most 26. Converging and vibrating the structures again in a triple-zeta basis on every atom moved 21 smaller cases' barriers by 1.2 kJ/mol (1.4%) on average, and by at most 4. The forces leave out the grid's response. Adding it, on a finer grid, moved 34 structures' free energies by 0.3 kJ/mol on average (0.4% of a typical barrier), and by at most 3.", "separate_reactants": {"about": "The zero of every level is the cluster alone at 1 mol/L, and the etchant together with its waters at 1 mol/L, each in the continuum.", "cluster": {"centre": "Si2", "centre's_charge": 2.09, "centre's_neighbours": [{"atoms": "Si2–N5", "group": "NH(Si), which leaves", "length_ang": 1.665, "bond_order": 0.86, "charge": -1.22, "hydrogen_bonds_accepted": 0}, {"atoms": "Si2–F1", "group": "F", "length_ang": 1.595, "bond_order": 0.65, "charge": -0.57, "hydrogen_bonds_accepted": 0, "angle_from_the_leaving_atom": 115}, {"atoms": "Si2–F3", "group": "F", "length_ang": 1.59, "bond_order": 0.65, "charge": -0.57, "hydrogen_bonds_accepted": 0, "angle_from_the_leaving_atom": 111}, {"atoms": "Si2–F4", "group": "F", "length_ang": 1.592, "bond_order": 0.65, "charge": -0.57, "hydrogen_bonds_accepted": 0, "angle_from_the_leaving_atom": 113}], "highest_filled_eV": -10.574, "lowest_empty_eV": 0.729, "imaginary_modes_counted_as_real_per_cm": ["52i"]}, "etchant_with_its_waters": {"molecules": "H₃PO₄", "highest_filled_eV": -11.412}}, "mechanism": "associative: the centre takes a new group, and the bond breaks afterwards", "lowest_path_found": [{"point": "the reactants' complex", "molecules": "Si₂H₄NF₃ + H₃PO₄", "free_energy_at_25_C_kJ_per_mol": {"ωB97M-V": 22.1, "PBE0-D3(BJ)": 19.9, "r²SCAN-D4": 19.9, "LC-ωPBE-D3(BJ)": 21.2, "CCSD(T)": 24.1, "ωB97M-V in C-PCM": 24.6}, "energy_without_thermal_terms_by_ωB97M-V_kJ_per_mol": -22.2, "centre": "Si2", "centre's_charge": 2.07, "centre's_neighbours": [{"atoms": "Si2–N5", "group": "NH(Si), which leaves", "length_ang": 1.663, "bond_order": 0.86, "charge": -1.23, "hydrogen_bonds_accepted": 0}, {"atoms": "Si2–F1", "group": "F", "length_ang": 1.591, "bond_order": 0.66, "charge": -0.57, "hydrogen_bonds_accepted": 0, "angle_from_the_leaving_atom": 112}, {"atoms": "Si2–F3", "group": "F", "length_ang": 1.596, "bond_order": 0.65, "charge": -0.57, "hydrogen_bonds_accepted": 0, "angle_from_the_leaving_atom": 112}, {"atoms": "Si2–F4", "group": "F", "length_ang": 1.596, "bond_order": 0.64, "charge": -0.57, "hydrogen_bonds_accepted": 0, "angle_from_the_leaving_atom": 116}], "imaginary_modes_counted_as_real_per_cm": ["2i"]}, {"point": "held point 1", "what": "No lower saddle was found for this part, in which Si2–O10 forms. In its place this is the structure relaxed with Si2–O10 held apart, from which DFT falls to the bonded side when it's let go.", "force_left_on_that_bond_eV_per_ang": 0.05, "free_energy_at_25_C_kJ_per_mol": {"ωB97M-V": 29.2, "PBE0-D3(BJ)": 29.7, "r²SCAN-D4": 28.2, "LC-ωPBE-D3(BJ)": 30.2, "CCSD(T)": 31.5, "ωB97M-V in C-PCM": 32.1}, "energy_without_thermal_terms_by_ωB97M-V_kJ_per_mol": -22.2, "centre": "Si2", "centre's_charge": 2.08, "centre's_neighbours": [{"atoms": "Si2–N5", "group": "NH(Si), which leaves", "length_ang": 1.663, "bond_order": 0.87, "charge": -1.22, "hydrogen_bonds_accepted": 0}, {"atoms": "Si2–F1", "group": "F", "length_ang": 1.587, "bond_order": 0.66, "charge": -0.57, "hydrogen_bonds_accepted": 0, "angle_from_the_leaving_atom": 112}, {"atoms": "Si2–F3", "group": "F", "length_ang": 1.594, "bond_order": 0.65, "charge": -0.57, "hydrogen_bonds_accepted": 0, "angle_from_the_leaving_atom": 113}, {"atoms": "Si2–F4", "group": "F", "length_ang": 1.604, "bond_order": 0.62, "charge": -0.56, "hydrogen_bonds_accepted": 1, "angle_from_the_leaving_atom": 115}, {"atoms": "Si2–O10", "group": "O(P)", "length_ang": 3.368, "bond_order": 0, "charge": -1.04, "hydrogen_bonds_accepted": 0, "angle_from_the_leaving_atom": 77}]}, {"point": "intermediate 1", "what": "an adduct", "molecules": "Si₂H₇PNO₄F₃", "free_energy_at_25_C_kJ_per_mol": {"ωB97M-V": 15.7, "PBE0-D3(BJ)": 19.7, "r²SCAN-D4": 17.1, "LC-ωPBE-D3(BJ)": 14.7, "CCSD(T)": 23.7, "ωB97M-V in C-PCM": 19.2}, "energy_without_thermal_terms_by_ωB97M-V_kJ_per_mol": -40.2, "centre": "Si2", "centre's_charge": 1.98, "centre's_neighbours": [{"atoms": "Si2–N5", "group": "NH(Si), which leaves", "length_ang": 1.701, "bond_order": 0.81, "charge": -1.2, "hydrogen_bonds_accepted": 0}, {"atoms": "Si2–F1", "group": "F", "length_ang": 1.669, "bond_order": 0.55, "charge": -0.63, "hydrogen_bonds_accepted": 0, "angle_from_the_leaving_atom": 95}, {"atoms": "Si2–F3", "group": "F", "length_ang": 1.63, "bond_order": 0.6, "charge": -0.59, "hydrogen_bonds_accepted": 0, "angle_from_the_leaving_atom": 124}, {"atoms": "Si2–F4", "group": "F", "length_ang": 1.626, "bond_order": 0.6, "charge": -0.6, "hydrogen_bonds_accepted": 0, "angle_from_the_leaving_atom": 123}, {"atoms": "Si2–O11", "group": "O(P)", "length_ang": 1.917, "bond_order": 0.38, "charge": -0.95, "hydrogen_bonds_accepted": 0, "angle_from_the_leaving_atom": 87}]}, {"point": "saddle 1", "what": "Between the two ends of its descents, H16 moves from O7 to N5.", "unstable_mode_per_cm": "549i", "that_mode_mostly_changes": ["N5–H16", "O7–H16"], "free_energy_at_25_C_kJ_per_mol": {"ωB97M-V": 30.2, "PBE0-D3(BJ)": 23.7, "r²SCAN-D4": 20.3, "LC-ωPBE-D3(BJ)": 22.7, "CCSD(T)": 38.2, "ωB97M-V in C-PCM": 29.2}, "energy_without_thermal_terms_by_ωB97M-V_kJ_per_mol": -19.6, "centre": "Si2", "centre's_charge": 2.0, "centre's_neighbours": [{"atoms": "Si2–N5", "group": "NH(Si), which leaves", "length_ang": 1.774, "bond_order": 0.66, "charge": -1.12, "hydrogen_bonds_accepted": 1}, {"atoms": "Si2–F1", "group": "F", "length_ang": 1.625, "bond_order": 0.62, "charge": -0.58, "hydrogen_bonds_accepted": 0, "angle_from_the_leaving_atom": 118}, {"atoms": "Si2–F3", "group": "F", "length_ang": 1.619, "bond_order": 0.62, "charge": -0.59, "hydrogen_bonds_accepted": 0, "angle_from_the_leaving_atom": 120}, {"atoms": "Si2–F4", "group": "F", "length_ang": 1.667, "bond_order": 0.55, "charge": -0.63, "hydrogen_bonds_accepted": 0, "angle_from_the_leaving_atom": 94}, {"atoms": "Si2–O11", "group": "O(P)", "length_ang": 1.853, "bond_order": 0.44, "charge": -0.97, "hydrogen_bonds_accepted": 0, "angle_from_the_leaving_atom": 89}], "other_changing_bonds": [{"atoms": "N5–H16", "length_ang": 1.442, "bond_order": 0.3}, {"atoms": "O7–H16", "length_ang": 1.122, "bond_order": 0.52}]}, {"point": "intermediate 2", "what": "an adduct", "molecules": "Si₂H₇PNO₄F₃", "free_energy_at_25_C_kJ_per_mol": {"ωB97M-V": -13.1, "PBE0-D3(BJ)": -12.3, "r²SCAN-D4": -15.9, "LC-ωPBE-D3(BJ)": -17.3, "CCSD(T)": -9.1, "ωB97M-V in C-PCM": -10.9}, "energy_without_thermal_terms_by_ωB97M-V_kJ_per_mol": -76.9, "centre": "Si2", "centre's_charge": 2.03, "centre's_neighbours": [{"atoms": "Si2–N5", "group": "NH₂(Si), which leaves", "length_ang": 1.933, "bond_order": 0.47, "charge": -0.95, "hydrogen_bonds_accepted": 0}, {"atoms": "Si2–F1", "group": "F", "length_ang": 1.618, "bond_order": 0.61, "charge": -0.58, "hydrogen_bonds_accepted": 0, "angle_from_the_leaving_atom": 88}, {"atoms": "Si2–F3", "group": "F", "length_ang": 1.667, "bond_order": 0.56, "charge": -0.61, "hydrogen_bonds_accepted": 0, "angle_from_the_leaving_atom": 180}, {"atoms": "Si2–F4", "group": "F", "length_ang": 1.618, "bond_order": 0.62, "charge": -0.58, "hydrogen_bonds_accepted": 0, "angle_from_the_leaving_atom": 88}, {"atoms": "Si2–O10", "group": "O(P)", "length_ang": 1.674, "bond_order": 0.62, "charge": -0.97, "hydrogen_bonds_accepted": 0, "angle_from_the_leaving_atom": 86}]}, {"point": "saddle 2", "what": "Between the two ends of its descents, Si2–N5 breaks and H18 moves from O10 to N5.", "unstable_mode_per_cm": "135i", "that_mode_mostly_changes": ["N5–H18"], "free_energy_at_25_C_kJ_per_mol": {"ωB97M-V": 22.8, "PBE0-D3(BJ)": 22.7, "r²SCAN-D4": 18.5, "LC-ωPBE-D3(BJ)": 24.2, "CCSD(T)": 23.6, "ωB97M-V in C-PCM": 25.5}, "energy_without_thermal_terms_by_ωB97M-V_kJ_per_mol": -27.7, "centre": "Si2", "centre's_charge": 2.15, "centre's_neighbours": [{"atoms": "Si2–N5", "group": "NH₂(Si), which leaves", "length_ang": 3.23, "bond_order": 0.04, "charge": -1.03, "hydrogen_bonds_accepted": 0}, {"atoms": "Si2–F1", "group": "F", "length_ang": 1.575, "bond_order": 0.68, "charge": -0.56, "hydrogen_bonds_accepted": 0, "angle_from_the_leaving_atom": 70}, {"atoms": "Si2–F3", "group": "F", "length_ang": 1.583, "bond_order": 0.67, "charge": -0.56, "hydrogen_bonds_accepted": 0, "angle_from_the_leaving_atom": 173}, {"atoms": "Si2–F4", "group": "F", "length_ang": 1.577, "bond_order": 0.68, "charge": -0.56, "hydrogen_bonds_accepted": 0, "angle_from_the_leaving_atom": 71}, {"atoms": "Si2–O11", "group": "O(P)", "length_ang": 1.602, "bond_order": 0.73, "charge": -0.97, "hydrogen_bonds_accepted": 0, "angle_from_the_leaving_atom": 78}], "other_changing_bonds": [{"atoms": "N5–H18", "length_ang": 2.556, "bond_order": 0}]}, {"point": "the products' complex", "molecules": "SiHPO₄F₃⁻ + SiH₆N⁺", "free_energy_at_25_C_kJ_per_mol": {"ωB97M-V": -22.5, "PBE0-D3(BJ)": -26.9, "r²SCAN-D4": -30.7, "LC-ωPBE-D3(BJ)": -25.3, "CCSD(T)": -22.7, "ωB97M-V in C-PCM": -17.8}, "energy_without_thermal_terms_by_ωB97M-V_kJ_per_mol": -80.7, "centre": "Si2", "centre's_charge": 2.14, "centre's_neighbours": [{"atoms": "Si2–N5", "group": "NH₃(Si), which leaves", "length_ang": 4.753, "bond_order": 0, "charge": -0.79, "hydrogen_bonds_accepted": 0}, {"atoms": "Si2–F1", "group": "F", "length_ang": 1.582, "bond_order": 0.67, "charge": -0.56, "hydrogen_bonds_accepted": 0}, {"atoms": "Si2–F3", "group": "F", "length_ang": 1.583, "bond_order": 0.67, "charge": -0.56, "hydrogen_bonds_accepted": 0}, {"atoms": "Si2–F4", "group": "F", "length_ang": 1.581, "bond_order": 0.67, "charge": -0.56, "hydrogen_bonds_accepted": 0}, {"atoms": "Si2–O9", "group": "O(P)", "length_ang": 1.596, "bond_order": 0.77, "charge": -0.99, "hydrogen_bonds_accepted": 0}]}], "barrier": {"at_25_C_kJ_per_mol": {"ωB97M-V": 35.9, "PBE0-D3(BJ)": 35.1, "r²SCAN-D4": 34.4, "LC-ωPBE-D3(BJ)": 41.5, "CCSD(T)": 38.2, "ωB97M-V in C-PCM": 36.4}, "range_over_the_methods_kJ_per_mol": 7.1, "that_range_as_percent_of_ωB97M-V's_barrier": 20, "by_ωB97M-V_it_runs": "from intermediate 2 to saddle 2", "its_parts_by_ωB97M-V_kJ_per_mol": {"energy_in_a_vacuum": 32.2, "the_continuum": 17.0, "zero_point_energy": -9.7, "thermal_enthalpy": 2.3, "minus_T_times_entropy": -5.9}, "the_same_rise_by_the_structures'_B3LYP-D4_kJ_per_mol": 39.4}, "rates": [{"celsius": 25, "barrier_by_ωB97M-V_kJ_per_mol": 35.9, "log10_of_the_rate_per_second_with_1_mol_per_L_of_etchant": {"ωB97M-V": 6.5, "PBE0-D3(BJ)": 6.7, "r²SCAN-D4": 6.8, "LC-ωPBE-D3(BJ)": 5.5, "CCSD(T)": 6.1, "ωB97M-V in C-PCM": 6.4}}, {"celsius": 80, "barrier_by_ωB97M-V_kJ_per_mol": 40.1, "log10_of_the_rate_per_second_with_1_mol_per_L_of_etchant": {"ωB97M-V": 6.9, "PBE0-D3(BJ)": 7.1, "r²SCAN-D4": 7.4, "LC-ωPBE-D3(BJ)": 6.8, "CCSD(T)": 5.7, "ωB97M-V in C-PCM": 6.8}}, {"celsius": 160, "barrier_by_ωB97M-V_kJ_per_mol": 54.6, "log10_of_the_rate_per_second_with_1_mol_per_L_of_etchant": {"ωB97M-V": 6.4, "PBE0-D3(BJ)": 6.7, "r²SCAN-D4": 6.9, "LC-ωPBE-D3(BJ)": 6.6, "CCSD(T)": 5.4, "ωB97M-V in C-PCM": 6.4}}], "net_reaction": {"about": "That bond's reaction with the neutral reagent, between separate molecules in the continuum with no explicit water, each at 1 mol/L but for water, which is pure. Against eight measured equilibria, ωB97M-V's net reactions are 28 kJ/mol (109%) too favourable for the four in which HF replaces a borate's OH, and 6 (47%) off on average for the rest.", "smiles": "F[Si](F)(F)N[SiH3] + O=P(O)(O)O >> N[SiH3] + O=P(O)(O)O[Si](F)(F)F", "free_energy_at_25_C_kJ_per_mol": {"ωB97M-V": -6.0, "PBE0-D3(BJ)": -4.5, "r²SCAN-D4": -9.4, "LC-ωPBE-D3(BJ)": -3.5, "CCSD(T)": -8.1, "ωB97M-V in C-PCM": -10.7}, "energy_without_thermal_terms_by_ωB97M-V_kJ_per_mol": -6.4}, "starts_in_the_search": 12283, "series": ["Si–NHSiH₃, with NH₂ or F on the centre, in which what changes is the number of F groups on the centre", "Si–NHSiH₃, with OH or F on the centre, in which what changes is the number of F groups on the centre", "SiF–NHSiH₃, with F or NHSiH₃ on the centre, in which what changes is the number of NHSiH₃ groups on the centre", "SiF₃ bound to N, in which what changes is the group that leaves", "SiF₃ bound to SiH₃ through a bridge, in which what changes is the bridge", "SiF₃–NHSiH₃ with each etchant"], "structures_ang": {"the separate cluster": ["F -2.493 -0.786 0.443", "Si -0.960 -1.150 0.191", "F -0.866 -1.523 -1.352", "F -0.737 -2.488 1.025", "N 0.131 0.044 0.590", "Si 0.981 1.204 -0.412", "H 0.312 0.137 1.595", "H 0.671 2.580 0.040", "H 0.517 0.998 -1.800", "H 2.444 0.985 -0.320"], "the reactants' complex": ["F -2.272 1.730 -0.309", "Si -2.199 0.149 -0.475", "F -3.692 -0.399 -0.342", "F -1.852 -0.114 -2.011", "N -1.179 -0.547 0.639", "Si -0.961 -2.225 1.067", "O 2.597 -0.153 -0.418", "P 1.823 1.174 -0.058", "O 1.126 1.193 1.241", "O 0.761 1.453 -1.197", "O 3.024 2.179 -0.238", "H -0.466 0.093 1.023", "H -1.937 -3.006 0.272", "H 0.422 -2.651 0.742", "H -1.200 -2.436 2.514", "H 2.093 -0.976 -0.284", "H 2.821 3.113 -0.054", "H 1.091 1.423 -2.113"], "held point 1": ["F 0.850 -2.085 1.598", "Si 1.555 -1.645 0.246", "F 2.779 -2.639 0.018", "F 2.293 -0.256 0.561", "N 0.497 -1.618 -1.037", "Si -1.252 -1.727 -1.108", "O -0.565 2.177 -0.859", "P -0.357 1.952 0.691", "O 1.161 2.333 0.896", "O -0.745 0.625 1.199", "O -1.128 3.179 1.320", "H 0.949 -1.535 -1.953", "H -1.739 -2.143 0.222", "H -1.602 -2.746 -2.126", "H -1.862 -0.439 -1.510", "H -1.397 1.822 -1.221", "H 1.776 1.585 0.771", "H -1.215 3.160 2.291"], "intermediate 1": ["F -3.164 -1.424 -0.169", "Si -1.771 -0.516 -0.022", "F -1.677 -0.276 -1.632", "F -2.549 0.700 0.726", "N -0.892 -1.713 0.808", "Si 0.728 -1.719 1.433", "O 1.367 0.631 -1.920", "P 0.664 1.412 -0.767", "O 1.717 2.064 0.186", "O -0.075 2.497 -1.609", "O -0.208 0.584 0.125", "H -1.417 -2.572 0.973", "H 1.747 -1.502 0.374", "H 0.939 -3.068 2.017", "H 0.947 -0.707 2.495", "H 1.865 -0.168 -1.664", "H 2.393 2.629 -0.233", "H -0.613 3.148 -1.121"], "saddle 1": ["F -2.633 0.151 0.013", "Si -1.304 0.921 -0.517", "F -1.102 1.254 -2.089", "F -2.006 2.406 -0.234", "N 0.027 1.188 0.626", "Si 1.662 1.620 0.059", "O 0.253 -1.224 1.361", "P -0.138 -1.857 0.016", "O -1.184 -3.001 0.203", "O 1.018 -2.682 -0.632", "O -0.600 -0.745 -0.919", "H -2.004 -2.765 0.674", "H 2.174 0.459 -0.700", "H 2.481 1.876 1.262", "H 1.619 2.820 -0.807", "H 0.193 -0.111 1.230", "H -0.266 1.864 1.342", "H 1.810 -2.175 -0.888"], "intermediate 2": ["F 1.883 0.642 1.197", "Si 1.355 0.087 -0.229", "F 2.024 -1.416 0.041", "F 2.267 0.318 -1.545", "N 0.566 1.825 -0.539", "Si -0.958 2.232 0.385", "O -0.122 -3.037 -0.792", "P -0.961 -1.876 -0.125", "O -2.334 -1.874 -0.646", "O -0.196 -0.528 -0.374", "O -0.814 -2.010 1.445", "H 1.282 2.543 -0.364", "H -0.866 1.565 1.695", "H -0.978 3.702 0.526", "H -2.089 1.746 -0.424", "H 0.824 -3.044 -0.546", "H -1.250 -2.785 1.842", "H 0.367 1.910 -1.546"], "saddle 2": ["F -1.728 0.499 -1.833", "Si -2.014 0.791 -0.313", "F -3.129 1.914 -0.281", "F -2.641 -0.478 0.383", "N 0.041 -1.682 -0.617", "Si 1.393 -1.214 -1.602", "O 1.572 1.876 1.266", "P 0.144 1.462 1.767", "O -0.394 2.420 2.733", "O 0.190 0.001 2.347", "O -0.704 1.341 0.425", "H -0.773 -2.043 -1.117", "H 2.177 -2.342 -2.179", "H 2.318 -0.413 -0.757", "H 0.883 -0.380 -2.714", "H 2.011 1.288 0.622", "H 0.242 -2.328 0.150", "H 0.412 -0.713 1.719"], "the products' complex": ["F -2.691 -0.597 -1.604", "Si -1.357 -1.429 -1.428", "F -1.109 -2.209 -2.783", "F -1.621 -2.507 -0.303", "N 0.468 1.382 1.943", "Si -0.276 -0.242 2.358", "O 2.164 -0.035 -1.951", "P 0.749 0.679 -1.733", "O -0.116 -0.521 -0.999", "O 0.070 0.984 -3.018", "O 0.959 1.728 -0.693", "H 1.369 1.530 2.418", "H -1.579 -0.262 1.675", "H -0.408 -0.253 3.827", "H 0.672 -1.253 1.863", "H 2.185 -0.663 -2.694", "H -0.134 2.169 2.223", "H 0.655 1.500 0.899"]}, "run_times": ["search by a learned potential (OrbMol-v2) plus a model of solvation, 2 runs (11 to 18 atoms): 78 to 1,132 s each on 16 vCPUs (Intel Xeon).", "convergence of saddles, with the descents to their ends, by B3LYP-D4 in C-PCM water, in PySCF, 3 runs (18 atoms): 530 to 824 s each on 8 vCPUs (AMD EPYC).", "relaxation of the lowest candidates by B3LYP-D4 in C-PCM water, in PySCF, 4 runs (18 atoms): 226 to 427 s each on 8 vCPUs (AMD EPYC, Intel Xeon).", "vibrations by B3LYP-D4 in C-PCM water, in PySCF, 8 runs (11 to 18 atoms): 85 to 457 s each on 16 vCPUs (AMD EPYC, Intel Xeon).", "search by a learned potential (OrbMol-v2) plus a model of solvation, 3 runs (7 to 10 atoms): 22 to 213 s each on 4 vCPUs (AMD EPYC).", "relaxation of the lowest candidates by B3LYP-D4 in C-PCM water, in PySCF, 4 runs (7 to 11 atoms): 19 to 437 s each on 4 vCPUs (AMD EPYC).", "vibrations by B3LYP-D4 in C-PCM water, in PySCF, 3 runs (7 to 10 atoms): 32 to 110 s each on 4 vCPUs (AMD EPYC).", "def2-TZVPD single points in PySCF, in four functionals in SMD water, and in ωB97M-V also in C-PCM and a vacuum, 11 runs (7 to 18 atoms): 45 to 692 s each on 4 vCPUs (AMD EPYC, Intel Xeon)."]}